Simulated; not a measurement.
{"material": "SrSn₀.₅Ti₀.₅O₃/SrZr₀.₂₅Hf₀.₇₅O₃ on PbZr₀.₇₅Ti₀.₂₅O₃(001)", "family": "junctions of perovskite oxides", "design": {"substrate": "PbZr0.75Ti0.25O3", "face": "001", "first": "SrSn0.5Ti0.5O3", "second": "SrZr0.25Hf0.75O3"}, "junction": "SrSn₀.₅Ti₀.₅O₃/SrZr₀.₂₅Hf₀.₇₅O₃ on PbZr₀.₇₅Ti₀.₂₅O₃(001)", "structure": "perovskite", "substrate": "PbZr₀.₇₅Ti₀.₂₅O₃", "face": "(001)", "method": {"program": "dft", "version": "0.2.0 for most permittivities and relaxations of superlattices", "settings": "PAW at 520 eV. Each layer is relaxed in r²SCAN as a strained bulk crystal. Its band edges are those of a dielectric-dependent hybrid, which is PBE0 with its share of exact exchange set once to the inverse of the layer's electronic permittivity in r²SCAN. r²SCAN adds the shifts from a finer k-mesh and from spin–orbit coupling. The potentials at the atoms of an r²SCAN superlattice line up the two layers, whose middles are held while the interfaces relax, and the barriers are the mean of its two interfaces'."}, "check_against_measurements": {"summary": "The barrier for holes was compared with five measured junctions (Schafranek et al., 2011; Treske et al., 2015; Baniecki et al., 2017; Kim et al., 2019; Hoffmann et al., 2026), which are too few for a verdict. Two of the five are photoemission values that their authors think 0.3 and 0.4 eV too small, and two more junctions were left out since laboratories disagree. Its mean error was 0.58 eV in a value, more than the measured values' mean size of 0.34 eV, and 0.43 eV in a change between two junctions, which beats predicting no change (0.73 eV) only through one of the five. Two barriers calculated as 1.1 eV were measured as 0.16 and 0.30 eV, and one calculated as −0.54 eV as 0.15 eV. HSE06, which hadn't been chosen beforehand, did better on the same five, with 0.37 eV in a value and 0.16 eV in a change. The barrier for electrons did worse than predicting no change, with a mean error of 1.2 eV on six junctions, whose values were derived from valence offsets and gaps, or from tunnelling fits that their authors call underestimates (Kim et al., 2017 and 2019; Cho et al., 2021). Alloys and the gaps are unchecked.", "properties": {"barrier for holes": {"bar": "missed, with too few cases, an error in a change of 0.43 eV, against a bar of 0.35 and 0.73 for predicting no change, and an error in a value of 0.58 eV, against a bar of 0.17", "least_change_taken_as_resolved": "0.75 eV"}}, "failed": {"barrier for electrons": "an error in a change of 0.83 eV, against a bar of 0.13 and 0.27 for predicting no change"}}, "warnings": "An alloy is one small ordered cell, the interfaces are undoped, and the atoms don't vibrate. Whether a layer could be grown, or would relax its strain, separate or take another structure, is untested. Each bulk layer keeps a centre of inversion, so a ferroelectric is calculated unpolarised. The superlattice's free planes can polarise. In five junctions with a titanate, barring their moves in the plane changed the r²SCAN line-up by up to 0.05 eV. Relaxed in the DFT code's r²SCAN, eleven alloys' lattice constants lay from 0.1% below to 0.8% above the interpolated ones, so an alloy's strains can be out by that much. Two B cations in equal amounts are in rock-salt order, whose gap may be far from a random alloy's. The layers share an AO plane at one interface and a BO₂ plane at the other, and the barriers are the mean of the two. Those planes leave no charge even where the cations' valences differ, so any electron gas is left out.", "definitions": "The barrier for electrons is the second layer's conduction edge less the first's, and that for holes is the first's valence edge less the second's. Of the four methods, the last is the result, and the only one that the check against measurements speaks of. The substrate only sets the lattice in the plane. Strain is positive under tension, against a lattice that in an alloy is interpolated linearly between calculated ones.", "barriers_from_the_first_layer_into_the_second_eV": {"r²SCAN": {"electrons": 1.019, "holes": 0.239}, "HSE06": {"electrons": 1.007, "holes": 0.23}, "dielectric-dependent hybrid": {"electrons": 1.105, "holes": 0.394}, "that hybrid with spin–orbit coupling": {"electrons": 1.072, "holes": 0.355}}, "calculated_alignment": "straddling (type I)", "layers": [{"material": "SrSn₀.₅Ti₀.₅O₃", "is_an_ordered_model_of_an_alloy": true, "strains_along_the_cell_vectors_in_the_plane_percent": [2.7, 2.7], "principal_strains_in_the_plane_percent": [2.7, 2.7], "strain_along_the_growth_percent": -1.81, "mean_bonds_A": {"Sn–O": 2.074, "Ti–O": 1.983}, "mean_B_O_B_angles_degrees": {"in the plane": 167.8, "across the plane": 161.5}, "electronic_permittivity_r2scan": 4.6, "share_of_exact_exchange": 0.217, "orbitals_of_the_edges_r2scan": {"valence": {"O 2p": 0.998}, "conduction": {"O 2s": 0.103, "O 2p": 0.066, "Sn 5s": 0.207, "Ti 4s": 0.009, "Ti 3d": 0.613}}, "gap_eV": {"r²SCAN": 3.341, "HSE06": 4.419, "dielectric-dependent hybrid": 4.853, "that hybrid with spin–orbit coupling": 4.854}, "structure_before_relaxing_A": {"symbols": ["O", "O", "O", "O", "O", "O", "O", "O", "O", "O", "O", "O", "Sn", "Ti", "Ti", "Sn", "Sr", "Sr", "Sr", "Sr"], "cell": [[5.775, 0.0, 0.0], [0.0, 5.775, 0.0], [0.0, 0.0, 7.826735]], "positions": [[1.299375, 1.588125, -0.195647], [4.186875, 1.299375, 0.195647], [1.588125, 4.475625, -0.195647], [4.475625, 4.186875, 0.195647], [0.288782, 0.0, 1.956684], [2.598718, 2.8875, 1.956684], [1.299375, 1.588125, 4.109014], [4.186875, 1.299375, 3.717721], [1.588125, 4.475625, 4.109014], [4.475625, 4.186875, 3.717721], [-0.288782, 0.0, 5.870051], [3.176282, 2.8875, 5.870051], [0.0, 0.0, 0.0], [2.8875, 2.8875, 0.0], [0.0, 0.0, 3.913368], [2.8875, 2.8875, 3.913368], [2.8875, 0.0, 1.956684], [0.0, 2.8875, 1.956684], [2.8875, 0.0, 5.870051], [0.0, 2.8875, 5.870051]]}, "structure_after_relaxing_A": {"symbols": ["O", "O", "O", "O", "O", "O", "O", "O", "O", "O", "O", "O", "Sn", "Ti", "Ti", "Sn", "Sr", "Sr", "Sr", "Sr"], "cell": [[5.775, 0.0, 0.0], [0.0, 5.775, 0.0], [0.00856, 0.0, 7.809236]], "positions": [[1.484455, 1.473852, 7.590563], [4.299634, 1.47447, 0.218682], [1.483926, 4.30053, 7.590554], [4.299105, 4.301148, 0.218674], [0.319573, -0.00016, 2.000726], [2.572207, 2.88734, 1.903892], [1.416414, 1.41303, 4.1233], [4.367675, 1.413648, 3.685945], [1.415885, 4.361352, 4.123292], [4.367146, 4.36197, 3.685936], [5.463987, 0.00016, 5.80851], [3.211353, 2.88766, 5.905344], [0.0, -0.0, -0.0], [2.8875, 2.8875, -0.0], [0.00428, -0.0, 3.904618], [2.89178, 2.8875, 3.904618], [2.900756, 7.4e-05, 1.952976], [-0.008976, 2.887574, 1.951642], [2.882804, -7.4e-05, 5.85626], [0.017536, 2.887426, 5.857594]]}}, {"material": "SrZr₀.₂₅Hf₀.₇₅O₃", "is_an_ordered_model_of_an_alloy": true, "strains_along_the_cell_vectors_in_the_plane_percent": [-0.22, -0.22], "principal_strains_in_the_plane_percent": [-0.22, -0.22], "strain_along_the_growth_percent": 0.06, "mean_bonds_A": {"Zr–O": 2.095, "Hf–O": 2.082}, "mean_B_O_B_angles_degrees": {"in the plane": 157.2, "across the plane": 157.2}, "electronic_permittivity_r2scan": 4.12, "share_of_exact_exchange": 0.243, "orbitals_of_the_edges_r2scan": {"valence": {"O 2p": 0.98, "Hf 5p": 0.007, "Hf 4f": 0.007}, "conduction": {"O 2p": 0.025, "Zr 4d": 0.407, "Hf 5d": 0.567}}, "gap_eV": {"r²SCAN": 4.6, "HSE06": 5.656, "dielectric-dependent hybrid": 6.352, "that hybrid with spin–orbit coupling": 6.281}, "structure_before_relaxing_A": {"symbols": ["O", "O", "O", "O", "O", "O", "O", "O", "O", "O", "O", "O", "Zr", "Hf", "Hf", "Hf", "Sr", "Sr", "Sr", "Sr"], "cell": [[5.775, 0.0, 0.0], [0.0, 5.775, 0.0], [0.0, 0.0, 8.19605]], "positions": [[1.299375, 1.588125, -0.204913], [4.186875, 1.299375, 0.204913], [1.588125, 4.475625, -0.204913], [4.475625, 4.186875, 0.204913], [0.288733, 0.0, 2.049013], [2.598767, 2.8875, 2.049013], [1.299375, 1.588125, 4.302938], [4.186875, 1.299375, 3.893112], [1.588125, 4.475625, 4.302938], [4.475625, 4.186875, 3.893112], [-0.288733, 0.0, 6.147038], [3.176233, 2.8875, 6.147038], [0.0, 0.0, 0.0], [2.8875, 2.8875, 0.0], [0.0, 0.0, 4.098025], [2.8875, 2.8875, 4.098025], [2.8875, 0.0, 2.049013], [0.0, 2.8875, 2.049013], [2.8875, 0.0, 6.147038], [0.0, 2.8875, 6.147038]]}, "structure_after_relaxing_A": {"symbols": ["O", "O", "O", "O", "O", "O", "O", "O", "O", "O", "O", "O", "Zr", "Hf", "Hf", "Hf", "Sr", "Sr", "Sr", "Sr"], "cell": [[5.775, 0.0, 0.0], [0.0, 5.775, 0.0], [-0.000898, -0.002548, 8.190277]], "positions": [[1.239267, 1.656639, 7.887936], [4.115427, 1.238344, 0.30014], [1.658675, 4.534108, 7.890136], [4.534835, 4.115813, 0.302341], [0.404958, 0.090779, 2.056522], [2.486601, 2.974246, 2.048554], [1.255969, 1.63088, 4.396459], [4.143438, 1.254737, 3.796138], [1.630664, 4.517715, 4.394139], [4.518133, 4.141572, 3.793817], [5.369144, -0.093327, 6.133754], [3.287501, 2.798206, 6.141723], [-0.0, -0.0, 0.0], [2.8875, 2.8875, 0.0], [-0.000449, -0.001274, 4.095138], [2.887051, 2.886226, 4.095138], [2.918073, -0.154478, 2.053358], [-0.030543, 2.734101, 2.054049], [2.856029, 0.15193, 6.136918], [0.029645, 3.038351, 6.136227]]}}], "superlattice": {"thicknesses_A": {"SrSn₀.₅Ti₀.₅O₃": 21.5, "SrZr₀.₂₅Hf₀.₇₅O₃": 26.6}, "atoms_held": [1, 3, 6, 8, 11, 14, 17, 20, 23, 26, 29, 31, 34, 36, 39, 42, 45, 48, 51, 53, 56, 59, 63, 66, 70, 73, 76, 79, 82, 85, 89, 92, 95, 98, 102, 105, 108, 111, 115, 118], "structure_before_relaxing_A": {"symbols": ["O", "O", "O", "O", "O", "O", "O", "O", "O", "O", "O", "O", "O", "O", "O", "O", "O", "O", "O", "O", "O", "O", "O", "O", "O", "O", "O", "O", "O", "O", "O", "O", "O", "Sn", "Sn", "Sn", "Ti", "Ti", "Ti", "Ti", "Ti", "Sn", "Sn", "Sn", "Sr", "Sr", "Sr", "Sr", "Sr", "Sr", "Sr", "Sr", "Sr", "Sr", "Sr", "O", "O", "O", "O", "O", "O", "O", "O", "O", "O", "O", "O", "O", "O", "O", "O", "O", "O", "O", "O", "O", "O", "O", "O", "O", "O", "O", "O", "O", "O", "O", "O", "O", "O", "O", "O", "O", "O", "O", "Zr", "Zr", "Zr", "Hf", "Hf", "Hf", "Hf", "Hf", "Hf", "Hf", "Hf", "Hf", "Hf", "Sr", "Sr", "Sr", "Sr", "Sr", "Sr", "Sr", "Sr", "Sr", "Sr", "Sr", "Sr", "Sr"], "cell": [[5.775, 0.0, 0.0], [0.0, 5.775, 0.0], [0.020621, -0.008281, 48.093799]], "positions": [[1.496517, 1.465571, 47.875126], [1.484455, 1.473852, 7.590563], [1.493015, 1.473852, 15.399799], [4.308194, 1.47447, 8.027918], [4.316754, 1.47447, 15.837154], [1.495988, 4.292249, 47.875117], [1.483926, 4.30053, 7.590554], [1.492486, 4.30053, 15.39979], [4.307665, 4.301148, 8.02791], [4.316225, 4.301148, 15.837146], [0.319573, -0.00016, 2.000726], [0.328133, -0.00016, 9.809962], [0.336693, -0.00016, 17.619198], [2.572207, 2.88734, 1.903892], [2.580767, 2.88734, 9.713128], [2.589327, 2.88734, 17.522364], [1.416414, 1.41303, 4.1233], [1.424974, 1.41303, 11.932536], [1.433534, 1.41303, 19.741772], [4.367675, 1.413648, 3.685945], [4.376235, 1.413648, 11.495181], [4.384795, 1.413648, 19.304417], [1.415885, 4.361352, 4.123292], [1.424445, 4.361352, 11.932528], [1.433005, 4.361352, 19.741764], [4.367146, 4.36197, 3.685936], [4.375706, 4.36197, 11.495172], [4.384266, 4.36197, 19.304408], [5.463987, 0.00016, 5.80851], [5.472547, 0.00016, 13.617746], [3.211353, 2.88766, 5.905344], [3.219913, 2.88766, 13.71458], [3.228473, 2.88766, 21.523816], [0.0, 0.0, -0.0], [0.00856, 0.0, 7.809236], [0.01712, 0.0, 15.618472], [2.89606, 2.8875, 7.809236], [2.90462, 2.8875, 15.618472], [0.00428, 0.0, 3.904618], [0.01284, 0.0, 11.713854], [0.0214, 0.0, 19.52309], [2.89178, 2.8875, 3.904618], [2.90034, 2.8875, 11.713854], [2.9089, 2.8875, 19.52309], [2.900756, 7.4e-05, 1.952976], [2.909316, 7.4e-05, 9.762212], [2.917876, 7.4e-05, 17.571448], [5.766024, 2.887574, 1.951642], [5.774584, 2.887574, 9.760878], [0.008144, 2.887574, 17.570114], [2.882804, -7.4e-05, 5.85626], [2.891364, -7.4e-05, 13.665496], [0.017536, 2.887426, 5.857594], [0.026096, 2.887426, 13.66683], [0.034656, 2.887426, 21.476066], [1.26348, 1.65855, 23.220628], [1.262582, 1.656002, 31.410905], [1.261684, 1.653454, 39.601182], [4.138742, 1.237707, 23.823109], [4.137844, 1.235159, 32.013386], [4.136946, 1.232611, 40.203663], [4.115427, 1.238344, 0.30014], [1.682889, 4.536019, 23.222828], [1.681991, 4.533471, 31.413105], [1.681092, 4.530923, 39.603382], [4.55815, 4.115176, 23.82531], [4.557253, 4.112628, 32.015587], [4.556354, 4.11008, 40.205864], [4.534835, 4.115813, 0.302341], [0.428274, 0.090142, 25.579491], [0.427376, 0.087594, 33.769768], [0.426478, 0.085046, 41.960045], [2.509916, 2.973609, 25.571523], [2.509019, 2.971061, 33.7618], [2.508121, 2.968513, 41.952077], [1.279284, 1.630243, 27.919428], [1.278386, 1.627695, 36.109705], [1.277488, 1.625147, 44.299982], [4.166753, 1.2541, 27.319107], [4.165856, 1.251552, 35.509384], [4.164958, 1.249004, 43.699661], [1.65398, 4.517078, 27.917108], [1.653082, 4.51453, 36.107385], [1.652184, 4.511982, 44.297662], [4.541448, 4.140935, 27.316786], [4.54055, 4.138387, 35.507063], [4.539652, 4.135839, 43.69734], [5.393358, 5.683584, 21.466446], [5.39246, 5.681036, 29.656723], [5.391562, 5.678488, 37.847], [5.390664, 5.67594, 46.037277], [3.310816, 2.797569, 29.664692], [3.309918, 2.795021, 37.854969], [3.30902, 2.792473, 46.045246], [0.023316, -0.000637, 23.522969], [0.022418, -0.003185, 31.713246], [0.02152, -0.005733, 39.903523], [2.910816, 2.886863, 23.522969], [2.909918, 2.884315, 31.713246], [2.90902, 2.881767, 39.903523], [2.8875, 2.8875, 0.0], [0.022866, -0.001911, 27.618107], [0.021968, -0.004459, 35.808384], [0.02107, -0.007007, 43.998661], [2.910367, 2.885589, 27.618107], [2.909469, 2.883041, 35.808384], [2.90857, 2.880493, 43.998661], [2.941388, 5.619885, 25.576327], [2.940491, 5.617337, 33.766604], [2.939592, 5.614789, 41.956881], [5.767773, 2.733464, 25.577018], [5.766874, 2.730916, 33.767295], [5.765976, 2.728368, 41.957572], [2.880242, 0.153841, 21.46961], [2.879344, 0.151293, 29.659887], [2.878446, 0.148745, 37.850164], [2.877548, 0.146197, 46.040441], [0.052961, 3.037714, 29.659196], [0.052063, 3.035166, 37.849473], [0.051165, 3.032618, 46.03975]]}, "structure_after_relaxing_A": {"symbols": ["O", "O", "O", "O", "O", "O", "O", "O", "O", "O", "O", "O", "O", "O", "O", "O", "O", "O", "O", "O", "O", "O", "O", "O", "O", "O", "O", "O", "O", "O", "O", "O", "O", "Sn", "Sn", "Sn", "Ti", "Ti", "Ti", "Ti", "Ti", "Sn", "Sn", "Sn", "Sr", "Sr", "Sr", "Sr", "Sr", "Sr", "Sr", "Sr", "Sr", "Sr", "Sr", "O", "O", "O", "O", "O", "O", "O", "O", "O", "O", "O", "O", "O", "O", "O", "O", "O", "O", "O", "O", "O", "O", "O", "O", "O", "O", "O", "O", "O", "O", "O", "O", "O", "O", "O", "O", "O", "O", "O", "Zr", "Zr", "Zr", "Hf", "Hf", "Hf", "Hf", "Hf", "Hf", "Hf", "Hf", "Hf", "Hf", "Sr", "Sr", "Sr", "Sr", "Sr", "Sr", "Sr", "Sr", "Sr", "Sr", "Sr", "Sr", "Sr"], "cell": [[5.775, 0.0, 0.0], [0.0, 5.775, 0.0], [0.020621, -0.008281, 48.093799]], "positions": [[1.300532, 1.592408, 47.771793], [1.484455, 1.473852, 7.590563], [1.483149, 1.483624, 15.395597], [4.308194, 1.47447, 8.027918], [4.305568, 1.462755, 15.834065], [1.621979, 4.493853, 47.760582], [1.483926, 4.30053, 7.590554], [1.503377, 4.307872, 15.398288], [4.307665, 4.301148, 8.02791], [4.324911, 4.287921, 15.833195], [0.346331, 0.038992, 1.992322], [0.328133, -0.00016, 9.809962], [0.344212, 0.001933, 17.615104], [2.525012, 2.939128, 1.952677], [2.580767, 2.88734, 9.713128], [2.587342, 2.886831, 17.522765], [1.38251, 1.437971, 4.14899], [1.424974, 1.41303, 11.932536], [1.394752, 1.448307, 19.751103], [4.325037, 1.370433, 3.689745], [4.376235, 1.413648, 11.495181], [4.360338, 1.376682, 19.294004], [1.445107, 4.395635, 4.150515], [1.424445, 4.361352, 11.932528], [1.474647, 4.397123, 19.752071], [4.409734, 4.317192, 3.690885], [4.375706, 4.36197, 11.495172], [4.41616, 4.331093, 19.292181], [5.45605, -0.006079, 5.812034], [5.472547, 0.00016, 13.617746], [3.216876, 2.884031, 5.913496], [3.219913, 2.88766, 13.71458], [3.269608, 2.815627, 21.504507], [-0.005263, 0.006329, -0.048425], [0.00856, 0.0, 7.809236], [0.01721, -0.002509, 15.619679], [2.89606, 2.8875, 7.809236], [2.904702, 2.883959, 15.615009], [0.021894, -0.030208, 3.904423], [0.01284, 0.0, 11.713854], [0.005992, 0.021096, 19.533103], [2.88967, 2.871363, 3.924256], [2.90034, 2.8875, 11.713854], [2.910176, 2.896806, 19.520489], [2.910705, -0.071271, 2.007323], [2.909316, 7.4e-05, 9.762212], [2.91269, -0.022211, 17.560286], [5.75965, 2.78704, 2.000722], [5.774584, 2.887574, 9.760878], [0.009721, 2.877131, 17.558055], [2.888815, 0.012176, 5.870695], [2.891364, -7.4e-05, 13.665496], [0.013693, 2.888533, 5.871209], [0.026096, 2.887426, 13.66683], [0.03326, 2.983697, 21.430412], [1.224878, 1.683585, 23.259189], [1.262582, 1.656002, 31.410905], [1.264297, 1.6522, 39.594437], [4.121015, 1.21884, 23.801732], [4.137844, 1.235159, 32.013386], [4.13951, 1.237988, 40.198729], [4.173595, 1.278301, 0.229437], [1.699699, 4.554375, 23.252301], [1.681991, 4.533471, 31.413105], [1.678132, 4.531028, 39.595374], [4.559749, 4.104747, 23.797723], [4.557253, 4.112628, 32.015587], [4.553748, 4.114997, 40.200694], [4.508481, 4.168658, 0.216221], [0.416013, 0.081283, 25.577896], [0.427376, 0.087594, 33.769768], [0.427801, 0.089845, 41.953457], [2.512872, 2.969485, 25.577909], [2.509019, 2.971061, 33.7618], [2.502187, 2.975869, 41.934662], [1.277459, 1.62609, 27.919429], [1.278386, 1.627695, 36.109705], [1.271136, 1.637478, 44.274583], [4.163109, 1.247965, 27.320404], [4.165856, 1.251552, 35.509384], [4.16055, 1.251108, 43.681373], [1.653384, 4.513562, 27.918837], [1.653082, 4.51453, 36.107385], [1.655552, 4.521533, 44.272775], [4.541469, 4.134189, 27.318463], [4.54055, 4.138387, 35.507063], [4.540128, 4.141286, 43.6864], [5.468625, 5.720331, 21.437808], [5.390822, 5.67857, 29.657143], [5.391562, 5.678488, 37.847], [5.401457, 5.696898, 46.024053], [3.311526, 2.794705, 29.666558], [3.309918, 2.795021, 37.854969], [3.299542, 2.799931, 46.005586], [0.030414, -0.01206, 23.522091], [0.022418, -0.003185, 31.713246], [0.021462, -0.003742, 39.899534], [2.893765, 2.870743, 23.542492], [2.909918, 2.884315, 31.713246], [2.908821, 2.884069, 39.894772], [2.90121, 2.899727, -0.06744], [0.020331, -0.005967, 27.618864], [0.021968, -0.004459, 35.808384], [0.021456, -0.001986, 43.987345], [2.910791, 2.881576, 27.624902], [2.909469, 2.883041, 35.808384], [2.903487, 2.883688, 43.968909], [2.939655, 5.611922, 25.570318], [2.940491, 5.617337, 33.766604], [2.937735, 5.618003, 41.94473], [5.764629, 2.727172, 25.566358], [5.766874, 2.730916, 33.767295], [5.764594, 2.731908, 41.947918], [2.900254, 0.076455, 21.429686], [2.878136, 0.148858, 29.660599], [2.878446, 0.148745, 37.850164], [2.872221, 0.139841, 46.026234], [0.053276, 3.035746, 29.65965], [0.052063, 3.035166, 37.849473], [0.048137, 3.028416, 46.032781]]}}, "run_times": ["r²SCAN relaxation of a strained layer in the DFT code, 4 runs (20 atoms): 53 to 164 s each on 16 vCPUs (Intel Xeon).", "r²SCAN bands and permittivity of a strained layer in the DFT code, 2 runs (20 atoms): 98 to 146 s each on 16 vCPUs (Intel Xeon).", "r²SCAN, HSE06, dielectric-dependent hybrid and spin–orbit levels of a strained layer in the DFT code, 2 runs (20 atoms): 208 to 265 s each on 16 vCPUs (Intel Xeon).", "r²SCAN relaxation of the superlattice (120 atoms): 246 s on 16 vCPUs (Intel Xeon)."]}